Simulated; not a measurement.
{"formula": "Li4P2O8·4H2O", "space_group": "P2_1/c", "property": "band gap under pressure", "method": {"name": "r²SCAN, from cells of slightly less and more volume with the shape and atoms relaxed, at 0 K", "program": "dft", "known_error": "In our tests of r²SCAN on nine mostly stiff crystals without moments, the gap's dE/d ln V was on average 1.0 eV from the measured one and its dE/dP 7 meV per GPa, though a soft crystal's error per GPa can be many times that."}, "notes": ["The remaining notes are on the crystal's structure and ground state.", "The gap in r²SCAN is typically 20 to 30% too narrow, by our tests."], "structure": {"cell": {"a": 7.896, "b": 4.956, "c": 13.375, "beta": 112}, "sites": [["Li", "4e", 0.0069, 0.0561, 0.3222], ["Li", "4e", 0.3821, 0.5722, 0.2481], ["H", "4e", 0.2189, 0.0452, 0.5167], ["H", "4e", 0.2902, 0.4026, 0.4081], ["H", "4e", 0.2928, 0.6211, 0.9419], ["H", "4e", 0.483, 0.4889, 0.4187], ["P", "4e", 0.1831, 0.0499, 0.1503], ["O", "4e", 0.0664, 0.5719, 0.7056], ["O", "4e", 0.0958, 0.5482, 0.523], ["O", "4e", 0.1871, 0.1434, 0.6514], ["O", "4e", 0.2388, 0.0514, 0.4491], ["O", "4e", 0.3581, 0.5535, 0.3944], ["O", "4e", 0.3718, 0.5767, 0.6831]], "relaxed_in": "r²SCAN", "starting_structure": "a calculated one from the Materials Project"}, "values": {"gap_slope_with_pressure_meV_per_GPa": 49.2, "gap_slope_with_log_volume_eV": -2.01, "least_direct_gap_slope_with_log_volume_eV": -2.21, "hydrostatic_bulk_modulus_GPa": 40.9}, "ground_state": {"method": "r²SCAN", "program": "dft", "energy_above_hull_meV_per_atom": 62, "band_gap_eV": 4.63, "magnetic_order": "none"}, "notes_on_the_results": {"notes": ["With 2% less and more volume (steps of 0.02 in ln V), and the shape and atoms relaxed, the pressure changes by +0.86 and −0.78 GPa, which is a bulk modulus of 40.9 GPa. Each 1% of volume changes a by 0.32%, b by 0.35% and c by 0.39%, and the angles too.", "The r²SCAN gap changes by +39 meV when squeezed and by −41 meV when stretched, so dE/d ln V is −2.01 eV and dE/dP is 49.2 meV per GPa.", "The least direct gap changes by +43 meV when squeezed and by −45 meV when stretched, so its dE/d ln V is −2.21 eV and its dE/dP is 54.0 meV per GPa."]}, "run_times": {"this_property": ["r²SCAN relaxation in a fixed cell, 9 runs (52 atoms, 80 k-points): from 28 s (2 steps) to 59 s (10 steps) on 16 vCPUs (AMD EPYC), summing to 6.4 min.", "r²SCAN single point with band energies, 3 runs (52 atoms, 18 k-points): from 11 s to 16 s (both of those: bands at 36 k-points) on 16 vCPUs (AMD EPYC), summing to 40 s.", "Together these used 1.9 vCPU-hours."]}}